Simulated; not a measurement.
{"formula": "SrBi4Ti4O15", "space_group": "Cmc2_1", "property": "refractive index and optical absorption", "method": {"name": "r²SCAN with spin–orbit coupling, by independent particles, with the shift that would give HSE06's gap without the coupling, and without excitons, local fields or phonons", "program": "dft", "known_error": "In our tests it missed 15 measured gaps of compounds of Tl, Pb or Bi by 0.4 eV on average, mostly too low, and eight refractive indices were 4% too high."}, "notes": ["Each transition is smeared by 0.1 eV, which limits how well an onset is placed.", "The onsets share the error of HSE06's gap. In our tests on 35 oxides of early transition metals to which it gave over 4 eV, HSE06's gap was always wider than the measured one, mostly an edge of absorption, by 1.0 eV on average.", "The remaining notes are on the crystal's structure and ground state.", "With spin–orbit coupling a gap in r²SCAN is usually too narrow, so it needn't be nearer the real one than the gap without."], "caution": "The crystal's structure or ground state is in some doubt; see the notes after the results.", "structure": {"cell": {"a": 40.734, "b": 5.464, "c": 5.511}, "sites": [["Sr", "4a", 0, 0.2446, -0.0098], ["Bi", "8b", 0.1019, 0.2465, 0.0404], ["Bi", "8b", 0.2189, 0.2747, 0.0687], ["Ti", "8b", 0.0478, 0.2504, 0.4886], ["Ti", "8b", 0.1509, 0.2495, 0.4901], ["O", "4a", 0, 0.2964, 0.458], ["O", "8b", 0.0428, 0.0215, 0.728], ["O", "8b", 0.0531, 0.4721, 0.1809], ["O", "8b", 0.0955, 0.1912, 0.441], ["O", "8b", 0.1371, 0.4832, 0.7332], ["O", "8b", 0.1473, 0.0363, 0.1839], ["O", "8b", 0.1934, 0.3081, 0.4766], ["O", "8b", 0.2499, 0.013, 0.2857]], "relaxed_in": "r²SCAN", "starting_structure": "a calculated one from the Materials Project"}, "values": {"refractive_index_at_long_wavelengths": 2.36, "electronic_permittivity": 5.58, "refractive_index_at_589_nm": 2.45, "refractive_index_at_589_nm_by_polarisation": {"along a": 2.44, "along b": 2.5, "along c": 2.42}, "birefringence_at_long_wavelengths": 0.061, "birefringence_at_589_nm": 0.073, "abbe_number": 21, "onset_of_direct_absorption_at_1_per_μm_eV": 4.15, "onset_above_band_gap_eV": 0.24, "onset_of_direct_absorption_at_10_per_μm_eV": 4.41, "direct_absorption_at_589_nm_per_μm": 0, "efficiency_of_an_ideal_solar_cell_0.5_μm_thick_by_direct_absorption_percent": 0.0}, "ground_state": {"method": "r²SCAN", "program": "dft", "energy_above_hull_meV_per_atom": 3, "magnetic_order": "none"}, "notes_on_the_results": {"notes": ["Every transition is moved up by 1.13 eV, which without the coupling would make the least direct gap 4.16 eV, as in HSE06. The coupling narrows r²SCAN's least direct gap by 0.18 eV, to 2.85 eV, which the shift makes 3.98 eV. It narrows r²SCAN's band gap by 0.18 eV, and the same change turns the 4.09 eV in HSE06 into 3.91 eV.", "Some polarisation reaches 1 per μm at 4.11 eV, and at 4.19 eV all of them do, a spread of 0.08 eV. By axis, it is first reached at 4.11 eV along a, 4.13 eV along b and 4.19 eV along c.", "Up to 11 eV, the mean ε₂, smoothed by 0.1 eV, has a peak of 9.8 at 5.7 eV.", "Without the coupling, by the same functional and shift, absorption would reach 1 per μm at 4.23 eV, which is 0.14 eV above its band gap of 4.09 eV; the spread between polarisations would be 0.10 eV; the index at 589 nm would be 2.41; the Abbe number would be 22.9; a film's efficiency would be 0.0%.", "HSE06's own gap with the coupling is 3.69 eV, where this spectrum takes 3.91.", "The remaining notes are on the crystal's structure and ground state.", "The ground state's band edges weren't searched for again with spin–orbit coupling, so its gap with that may be too wide.", "Without spin–orbit coupling, a wide gap in r²SCAN of an oxide of Bi is typically within about 10% of the measured edge of absorption."]}, "run_times": {"this_property": ["HSE06 single point with band energies (48 atoms, 20 k-points, bands at 5 k-points): 1.7 min on 32 vCPUs (AMD EPYC).", "r²SCAN+SOC single point with band energies (48 atoms, 20 k-points, with a search for the band edges over many further k-points): 99 s on 16 vCPUs (Intel Xeon).", "r²SCAN+SOC single point with independent-particle optics (48 atoms, 72 k-points, 576-point k-mesh for the optics, 786 bands): 65 min on 16 vCPUs (Intel Xeon).", "r²SCAN single point with independent-particle optics, 2 runs (48 atoms, 393 bands): 6.3 min (30 k-points, k·p interpolation between the k-points) and 12 min (72 k-points, 576-point k-mesh for the optics) on 16 vCPUs (Intel Xeon).", "Together these used 24 vCPU-hours."]}}